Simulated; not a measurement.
{"formula": "Ag2Ta2O7", "space_group": "Fd-3m", "property": "orbital make-up of the electronic states", "method": {"name": "r²SCAN, with Löwdin's projections of the states", "program": "our DFT code", "known_error": "In our tests on 61 crystals, our DFT code and VASP agreed within 0.05 eV on a centre and 1 point on a share nine times in ten, but another choice of orbitals often changes a share by 10 to 60% of itself, and typically moves a centre by 0.1 eV, or by 0.3 for an early metal's d and 0.7 for a metal's p."}, "notes": ["Our DFT code projects the states on free atoms' orbitals, made orthogonal by Löwdin's method, and our own script averages over energy, so counts and shares are approximate.", "A shell's centre is the mean energy of the middle 80% of its filled states, over all its element's atoms, and its marks are the means around their 10% and 90% points. Its count includes its share of the bonds, so a formally empty shell has one too.", "What a shell has below the lowest energy that is counted, as in the 2s bands of N, O and F, is left out, so its count can be short.", "Energies are from the Fermi level, and states are counted down to −12 eV. A shell may have gaps between its marks, so its centre is a mean and needn't be a level. Weight in a distant band can pull a mark far out, and the centre too.", "Densities of states are of both spins, and are converged to about 5%, except beside narrow peaks and in dips. Those at the Fermi level are averaged over about 0.1 eV, so beside a steep edge they take in its tail.", "The rest of the states lies in shells that aren't named, such as most elements' outer s, or in no orbital, as between the atoms. Most metals' empty p shells aren't projected on, so their neighbours' counts and shares take in part of that weight.", "These states are calculated without spin–orbit coupling, which would split Ta 5d.", "The remaining notes are on the crystal's structure and ground state.", "Without a U, r²SCAN can turn an insulating oxide or halide with moments into a metal.", "r²SCAN can give a metal moments that are too large, or that the real one lacks, and can choose the wrong order."], "caution": "The crystal's structure or ground state is in some doubt; see the notes after the results.", "values": {"filled_shells": {"Ag 4d": {"electrons_per_atom": 9.5, "centre_eV": -2.29, "lower_mark_eV": -4.0, "upper_mark_eV": -0.7}, "Ta 5d": {"electrons_per_atom": 2.3, "centre_eV": -3.92, "lower_mark_eV": -5.3, "upper_mark_eV": -1.5}, "O 2p": {"electrons_per_atom": 4.9, "centre_eV": -2.46, "lower_mark_eV": -4.9, "upper_mark_eV": -0.4}}, "states_at_the_fermi_level_per_eV_per_atom": 0.31, "mean_states_per_eV_per_atom_in_ranges_from_the_fermi_level": {"−1.5 to 0 eV": 0.98, "−0.3 to 0 eV": 1.01, "0 to 0.3 eV": 0.097, "0 to 1.5 eV": 0.12}, "shares_at_the_fermi_level_percent": {"O 2p": 71, "Ag 4d": 26, "Ta 5d": 1, "the rest": 2}, "states_at_the_fermi_level_per_eV_per_atom_of_its_element": {"Ag 4d": 0.45, "Ta 5d": 0.02, "O 2p": 0.35}}, "structure": {"origin_choice": 2, "cell": {"a": 10.397}, "sites": [["Ag", "16c", 0, 0, 0], ["Ta", "16d", 0.5, 0.5, 0.5], ["O", "8a", 0.125, 0.125, 0.125], ["O", "48f", 0.4327, 0.125, 0.125]], "relaxed_in": "r²SCAN", "starting_structure": "a calculated one from the Alexandria database"}, "ground_state": {"method": "r²SCAN", "program": "our DFT code", "energy_above_hull_meV_per_atom": 72, "magnetic_order": "ferromagnetic", "kind_of_order_is_decided_in_this_method": false}, "notes_on_the_results": {"notes": ["Within 1.5 eV of the Fermi level the density of states, per eV and atom and averaged over about 0.1 eV, is highest (1.37) at −0.70 eV. It stays above half of that from −1.18 to −0.03 eV. Within 1.5 eV of the Fermi level it is lowest (0.000) at the upper end of that range.", "The remaining notes are on the crystal's structure and ground state.", "The magnetic order is undecided, since the lowest states are too close to rank with confidence."]}, "run_times": {"this_property": ["Our DFT code, r²SCAN single point with density of states (22 atoms, 6×6×6 k-mesh, 11×11×11 k-mesh for the density of states, spin-polarised): 66 s on 16 vCPUs (Intel Xeon)."]}}